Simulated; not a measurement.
{"material": "amorphous Si₈₁P₁₉ oxide", "nominal_atomic_percent": {"O": 67.69, "P": 6.14, "Si": 26.17}, "how_its_cells_were_made": "The learned potential PET-MAD-S 1.6 cooled 6 melts of about 99 atoms (starting temperature 4400 to 4500 K) at 97 to 99 K/ps, with its pressure corrected to DFT's, to 45% of their starting temperature, and then to 300 K in a few ps. VASP, in r²SCAN+rVV10 without spin, then relaxed each glass's atoms and volume at 0 K. Springs kept the hot anions from pairing. So fast a quench leaves more disorder than a real glass has, and the composition may really crystallise or unmix.", "cell": "Number 4 of 6. One cell's values scatter about the glass's.", "atoms_in_the_cell": {"O": 67, "P": 6, "Si": 26}, "structure": {"method": "A learned potential's quench, last relaxed in r²SCAN+rVV10 by our DFT code.", "cubic_cell_side_angstrom": 11.167, "positions_angstrom": {"O": [[9.21, 3.71, 4.7], [9.58, 9.86, 5.47], [10.18, 3.2, 2.48], [9.53, 10.07, 1.96], [8.75, 5.34, 6.73], [6.11, 2.7, 1.57], [4.81, 10.13, 6.27], [2.61, 9.66, 1.22], [3.15, 3.57, 10.46], [10.12, 6.1, 4.61], [10.14, 6.74, 10.74], [7.58, 0.45, 1.07], [3.85, 10.02, 3.4], [4.42, 10.8, 8.76], [8.32, 1.72, 3.46], [1.69, 2.51, 6.64], [3.17, 1.24, 2.72], [10.49, 3.25, 11.02], [5.53, 1.13, 10.65], [7.08, 0.06, 8.83], [10.4, 5.84, 1.89], [1.16, 5.24, 10.65], [5.22, 0.24, 1.89], [3.94, 5.22, 3.81], [0.06, 4.53, 6.41], [5.05, 0.77, 4.34], [0.93, 7.25, 8.9], [6.92, 3.59, 7.27], [2.18, 4.48, 8.21], [1.35, 3.09, 1.11], [2.89, 8.81, 7.68], [7.2, 10.63, 5.21], [8.16, 8.79, 3.81], [4.45, 3.09, 8.14], [7.89, 4.1, 2.55], [10.72, 8.07, 3.14], [9.09, 3.99, 8.89], [9.02, 10.37, 10.54], [8.32, 5.35, 0.49], [2.59, 4.9, 5.76], [5.02, 8.53, 1.51], [1.77, 0.72, 4.65], [0.34, 9.18, 7.25], [1.88, 3.13, 3.86], [1.25, 7.71, 0.3], [4.48, 5.46, 9.3], [5.81, 1.4, 6.61], [11.16, 0.51, 6.54], [3.08, 7.52, 2.87], [7.64, 8.36, 6.28], [6.03, 7.19, 10.6], [7.08, 5.6, 8.92], [1.52, 9.64, 9.73], [2.9, 5.23, 1.42], [8.72, 7.61, 1.5], [5.92, 9.74, 10.59], [7.91, 2.93, 11.06], [9.33, 10.41, 7.97], [0.67, 1.29, 2.5], [2.56, 0.12, 7.04], [3.65, 8.31, 10.46], [4.76, 3.61, 5.57], [6.01, 4.73, 0.17], [10.2, 1.06, 0.78], [4.83, 6.1, 6.06], [9.25, 1.5, 9.32], [1.29, 5.92, 3.46]], "P": [[8.1, 9.32, 5.3], [4.1, 5.05, 5.37], [8.85, 3.08, 3.29], [9.36, 6.34, 0.86], [4.31, 0.3, 3.09], [1.76, 1.74, 3.44]], "Si": [[9.22, 2.93, 10.1], [9.84, 4.89, 5.64], [3.57, 4.15, 9.01], [9.08, 11.11, 0.83], [6.2, 1.25, 0.96], [5.91, 5.69, 10.03], [10.98, 6.47, 3.32], [3.63, 8.87, 2.24], [11.01, 2.41, 1.27], [8.66, 0.02, 9.19], [1.49, 0.99, 6.24], [10.41, 10.28, 6.82], [1.41, 8.72, 8.36], [1.58, 4.11, 6.75], [5.72, 11.04, 9.67], [3.69, 10.21, 7.44], [5.78, 0.11, 5.68], [2.8, 5.92, 2.87], [9.3, 8.68, 2.65], [5.5, 2.97, 6.91], [2.24, 8.91, 11.0], [5.17, 8.42, 11.06], [2.13, 4.26, 0.35], [7.95, 4.65, 7.96], [0.59, 6.69, 10.39], [7.16, 3.9, 0.99]]}}, "density": {"method": "The volume that VASP's r²SCAN+rVV10 gave after the learned potential's quench.", "known_error": "It was 4% from the measured density (root mean square) in 45 oxide glasses and dense films.", "g_per_cm3": 2.37}, "thermal_conductivity": {"method": "Calculated by the harmonic theory of Allen and Feldman, in r²SCAN+rVV10 without spin, by our plane-wave PAW DFT code. That relaxed the cell's atoms again at its volume, to 0.003 eV/Å, and found its force constants by perturbation theory, at 500 eV and Γ. They were interpolated to 4×4×4 wavevectors, with the long-ranged forces of the Born charges. A mode's diffusivity sums its couplings to the others by the heat flux, and we gave that sum's delta function a Gaussian's standard deviation of 1.6 meV, which is four spacings of the lower half of the modes. The modes have Bose–Einstein statistics, and the structure is frozen at every temperature. Anharmonicity, the long free paths of sound waves, any electrons' heat and a film's interfaces are left out.", "known_error": "It usually reads low, and it failed its check on films. For about 55 bulk oxide glasses at room temperature, it gave a median 0.8 of the measured value, and 0.65 to 1.1 for eight in ten. About a quarter of those were measured as diffusivities, which we multiplied by our own heat capacities. For 19 oxide and nitride films the median was 0.8 too, but that range was 0.5 to 1.6, and it predicted the changes between one laboratory's films no better than assuming none. In–Zn and In–Ga–Zn oxides read 0.45 to 0.75, and no oxide of Hf or Zr could be checked. Other temperatures are nearly unchecked, and the cold values can be much lower still, as Si₃N₄'s was at 100 K.", "at_300_k_w_per_m_k": 0.875, "along_x_y_and_z_at_300_k_w_per_m_k": [0.917, 0.792, 0.915], "by_temperature_w_per_m_k": {"100 K": 0.425, "150 K": 0.594, "200 K": 0.716, "250 K": 0.806, "300 K": 0.875, "400 K": 0.972, "500 K": 1.03, "600 K": 1.08}}, "dielectric_response": {"method": "Perturbation theory in r²SCAN+rVV10 by our DFT code, on a shifted 2×2×2 mesh, with the ions' part from the harmonic modes at Γ. One soft mode can dominate that part in a cell.", "known_error": "These weren't themselves checked against measurements. In 356 oxide cells both constants were a median 2% above those of a method in VASP, whose static constant erred by about 25% against measured oxides. That one was 1.6 to 1.8 times too high for five of nine films with much La or Zr, and only 0.4 to 0.6 of the four highest measured constants, those of Nb₂O₅, SrTa₂O₆, LaLuO₃ and a bismuth borate.", "electronic_dielectric_constant": 2.23, "static_dielectric_constant": 4.26, "mean_born_charges_e": {"O": -1.59, "P": 3.46, "Si": 3.29}}, "run_times": ["r²SCAN+rVV10 relaxation, perturbation theory with a field and Allen–Feldman sums in our DFT code (99 atoms): 417 s on 16 vCPUs (AMD EPYC)."]}